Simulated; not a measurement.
{"formula": "MgHgZnF6", "space_group": "P-31c", "property": "effective masses", "method": {"name": "r²SCAN without spin–orbit coupling or phonons, as the bare bands' conductivity masses, averaged over each edge's carriers at 300 K", "program": "The DFT code and BoltzTraP2 26.3.1", "known_error": "We have no test on bands as narrow as its holes', whose masses depend strongly on the functional, and whose real carriers often hop as small polarons, while in our tests the electrons' masses of 12 semiconductors were 8% off HSE06's."}, "notes": ["A carrier's mass is the harmonic mean over directions.", "The distance to the next band is the least at one k-point, among the states within 0.1 eV of the edge.", "Spin–orbit coupling on its heavy atoms can change the masses markedly.", "The remaining notes are on the crystal's structure and ground state.", "The gap of a halide in r²SCAN is typically 25 to 35% too narrow, by our tests."], "values": {"electron_mass_mₑ": 0.53, "electron_masses_by_direction_mₑ": {"in the ab plane": 0.53, "along c": 0.52}, "electron_density_of_states_mass_mₑ": 0.52, "effective_density_of_conduction_states_at_300_K_per_cm3": 9.4e+18, "conduction_bottom_at": "Γ", "distance_to_the_next_conduction_band_eV": 1.21, "hole_mass_mₑ": 3.1, "hole_masses_by_direction_mₑ": {"in the ab plane": 4.2, "along c": 2.1}, "hole_density_of_states_mass_mₑ": 7.0, "effective_density_of_valence_states_at_300_K_per_cm3": 4.6e+20, "valence_top_at": "Γ", "distance_to_the_next_valence_band_eV": 0.0}, "structure": {"cell": {"a": 5.272, "c": 9.667}, "sites": [["Mg", "2c", "1/3", "2/3", 0.25], ["Hg", "2b", 0, 0, 0], ["Zn", "2d", "2/3", "1/3", 0.25], ["F", "12i", 0.0061, 0.3625, 0.139]], "relaxed_in": "r²SCAN", "starting_structure": "a calculated one from the Alexandria database"}, "ground_state": {"method": "r²SCAN", "program": "dft", "energy_above_hull_meV_per_atom": 29, "magnetic_order": "none"}, "notes_on_the_results": {"notes": ["Two bands meet at the valence top, to within 5 meV."]}, "run_times": {"this_property": ["r²SCAN single point with band energies (18 atoms, 48 k-points, bands at 40 k-points): 15 s on 4 vCPUs (Intel Xeon).", "r²SCAN single point with band energies, 4 runs (18 atoms, 48 k-points): from 15 s to 27 s (both of those: bands at 320 k-points) on 16 vCPUs (Intel Xeon), summing to 75 s.", "BoltzTraP2, band interpolation and Boltzmann transport (18 atoms, 5 bands, 422 irreducible k-points): 6 s on 4 vCPUs (AMD EPYC).", "Together these used 21 vCPU-minutes."]}}